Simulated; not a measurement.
{"formula": "Cr3Si", "space_group": "Pm-3n", "property": "relaxed structure and ground state", "method": {"name": "AM05", "program": "VASP 6.6.1", "in_general": "The crystal is relaxed with density functional theory in VASP, a plane-wave PAW code, using AM05, a GGA functional, with spin. DFT starts from a learned potential's guess (PET-MAD or PET-OMat) where that lies near the starting structure, and from the starting structure too where the guess goes far. A few collinear magnetic orders are tried wherever a moment survives, and the relaxation keeps the starting symmetry unless such an order lowers it. All this is at 0 K, for perfectly ordered crystals, without zero-point energy, spin–orbit coupling, a Hubbard U or long-range dispersion forces. VASP gives the energies, forces and stresses, and our own optimiser moves the atoms and the cell, with the stress corrected for the finite cutoff."}, "structure": {"cell": {"a": 4.461}, "sites": [["Cr", "6c", 0.25, 0, 0.5], ["Si", "2a", 0, 0, 0]], "relaxed_in": "AM05", "starting_structure": "a measured one from the Crystallography Open Database", "before_relaxation": {"space_group": "Pm-3n", "cell": {"a": 4.555}, "sites": [["Cr", "6c", 0.25, 0, 0.5], ["Si", "2a", 0, 0, 0]]}}, "values": {"volume_Å3_per_atom": 11.1, "density_g_per_cm3": 6.88, "formation_energy_eV_per_atom": -0.432, "band_gap_eV": 0.0, "magnetic_order": "none"}, "measured": ["Measured at an unlisted temperature: a = 4.555 Å (Arkiv foer Kemi, Mineralogi och Geologi, A 11, 1, 1933; COD 1010032). Cells that old were often given in kX units, and so may be 0.2% too short. The relaxed volume is 6.1% smaller."], "notes_on_the_results": {"notes": ["Relaxed Cr₃Si: space group Pm-3n, 8 atoms in the primitive cell, 11.10 Å³ per atom, 6.88 g/cm³", "Neighbours: Cr has 10 Cr (2 at 2.23 and 8 at 2.73 Å) and 4 Si at 2.49 Å. Si has 12 Cr at 2.49 Å [icosahedron]. The shortest Si–Si distance is 3.86 Å.", "Formation energy: −0.432 eV per atom, from bcc Cr (space group Im-3m) and Si (space group Fd-3m).", "Magnetism: no moments. No lower state came from starting with parallel or opposed spins.", "Band gap (AM05): none, so it is a metal. The density of states at the Fermi level, averaged over about 0.1 eV, is 0.66 per eV per atom."]}, "run_times": {"this_calculation": ["VASP, AM05 single point, 9 runs (8 atoms): from 19 s (256 k-points, light settings) to 90 s (256 k-points, spin-polarised, light settings) on 16 vCPUs, summing to 7.8 min.", "VASP, AM05 single point, 7 runs (16 atoms, 128 k-points, spin-polarised, light settings): 94 s to 3.6 min each on 32 vCPUs, summing to 15 min.", "The learned potential PET-OMat, finite-difference Hessian to precondition DFT's relaxation (8 atoms): 7 s on 4 vCPUs (AMD EPYC).", "VASP, AM05 relaxation (8 atoms, 256 k-points, 2 steps): 40 s on 16 vCPUs (Intel Xeon).", "VASP, AM05 single point with band energies (8 atoms, 500 k-points, bands at 68 k-points): 99 s on 16 vCPUs (Intel Xeon).", "Together these used 11 vCPU-hours."]}}